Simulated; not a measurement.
{"formula": "Ba2MgBi2", "space_group": "Cmc2_1", "property": "surface energy and band edges", "of": {"face": "(0 2 1)", "terminations": ["BaBi, with Mg at 0.64 Å beneath it as cut", "BaBi, with Ba at 0.11 Å beneath it as cut"]}, "method": {"name": "r²SCAN+rVV10 on a slab", "program": "dft"}, "notes": ["The slab's two sides differ, so its energy and stress are their means, and any pair of numbers is in the order of the terminations.", "The slab is bare and stoichiometric. A learned potential (PET-OMat) chose its cut.", "The values leave out spin–orbit coupling.", "The remaining notes are on the crystal's structure and ground state.", "The ground state's two gaps alone don't show whether spin–orbit coupling has inverted the bands.", "Without spin–orbit coupling, the gap in r²SCAN+rVV10 of a compound of Pb, Bi or Po can be far wider than the real one, as it is in PbTe and Bi₂Te₃.", "With spin–orbit coupling a gap in r²SCAN+rVV10 is usually too narrow, unless the bands are inverted, so it needn't be nearer the real one than the gap without."], "caution": "Some of these results are doubtful; see the notes after them.", "structure": {"cell": {"a": 4.996, "b": 18.659, "c": 8.538}, "sites": [["Ba", "4a", 0, 0.0325, 0], ["Ba", "4a", 0, 0.205, 0.3254], ["Mg", "4a", 0, 0.4076, 0.148], ["Bi", "4a", 0, 0.1686, 0.7278], ["Bi", "4a", 0, 0.4372, 0.7929]], "relaxed_in": "r²SCAN+rVV10", "starting_structure": "a calculated one from the Open Quantum Materials Database", "slab": {"atoms": 30, "thickness_A": 18.9, "surface_cell": {"a": 5.0, "b": 12.89, "gamma": 101.2}}}, "values": {"mean_surface_energy_J_per_m2": null, "ionisation_energy_eV": null, "electron_affinity_eV": null}, "ground_state": {"method": "r²SCAN+rVV10", "program": "dft", "energy_above_hull_meV_per_atom": 0, "magnetic_order": "none"}, "notes_on_the_results": {"notes": ["As cut, the slab has an electric field inside, from a polar cut or from charge that passes between its sides, and it wasn't relaxed. Another termination of this face needn't have one. Such a field tilts a slab's levels, and makes its energy depend on its thickness. So its figures are unreliable, and none is given as a value.", "The cut breaks 7.9 Ba–Bi (3.44 to 3.58 Å) and 1.6 Mg–Bi (3.15 Å) bonds per nm², besides 4.7 Ba–Mg (4.06 to 4.07 Å) and 1.6 Ba–Ba (4.25 Å) contacts, for the two new faces together."], "on_the_method": {"known_error": "None applies, since it gives no value."}}, "run_times": {"this_property": ["The learned potential PET-OMat, first guess at the structure, which DFT may not use (10 atoms): 13 s on 4 vCPUs (AMD EPYC).", "The learned potential PET-OMat, screening and relaxations of candidate slabs, 5 runs (at most 128 atoms): from 30 s (1 face) to 3.9 min (13 faces) on 16 vCPUs (AMD EPYC), summing to 7.2 min.", "r²SCAN+rVV10 relaxation in a fixed cell, 6 runs (cell with vacuum): from 23 s (20 atoms, 15 k-points, 4 steps) to 2.8 min (60 atoms, 6 k-points, 6 steps) on 16 vCPUs (AMD EPYC), summing to 8.1 min.", "r²SCAN+rVV10 single point, 23 runs: from 15 s (20 atoms, 36 k-points) to 4.8 min (60 atoms, 30 k-points, cell with vacuum) on 16 vCPUs (AMD EPYC), summing to 28 min.", "r²SCAN+rVV10 single point, 4 runs: from 20 s (20 atoms, 8 k-points, cell with vacuum) to 34 s (10 atoms, 96 k-points) on 4 vCPUs (AMD EPYC), summing to 1.8 min.", "r²SCAN+rVV10 single point with band energies, 3 runs (cell with vacuum): from 59 s (30 atoms, 24 k-points, bands at 22 k-points) to 3.5 min (80 atoms, 8 k-points, bands at 10 k-points) on 16 vCPUs (AMD EPYC), summing to 8.0 min.", "r²SCAN+rVV10 single point with band energies (10 atoms, 48 k-points, bands at 1 k-point): 14 s on 4 vCPUs (AMD EPYC).", "HSE06 single point with band energies (10 atoms, 48 k-points, bands at 2 k-points): 40 s on 32 vCPUs (AMD EPYC).", "HSE06 single point, 3 runs (cell with vacuum): from 52 s (20 atoms, 8 k-points) to 3.4 min (40 atoms, 4 k-points) on 16 vCPUs (AMD EPYC), summing to 5.9 min.", "Together these used 16 vCPU-hours.", "These runs were for 6 cuts of its faces together."]}}